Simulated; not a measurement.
{"material": "amorphous SiO₂/largely crystalline HfO₂ with an oxide layer of 50% Cs and 50% Hg", "family": "dipole layers between amorphous silica and largely crystalline hafnia", "design": {"dopant": "Hg", "codopant": "Cs", "share": 50}, "added_cations_1e14_per_cm2": {"Cs": 3.63, "Hg": 3.63}, "method": "Learned potentials made this structure. NEP89 quenched the two films, and PET-MAD relaxed them, and then, with every mass set to 25 u, melted the middle of the stack at 5000 K, held it at 3200 K for 4.5 ps, cooled it to 1400 K in 9 ps and then to 100 K, and relaxed it. r²SCAN at 500 eV (PAW, Γ point, dipole correction) then relaxed it for up to 12 steps, towards 0.12 eV/Å. Atoms tagged 0 stayed where the potentials put them, and those tagged 2 moved as one body. The undoped stacks' and crystalline oxides' values were calculated beforehand in the DFT code, with the same PAW files. A threshold shift is the vacuum step of a blank, which is the same stack with a layer of HfO₂, less this stack's.", "check_against_measurements": "This method missed its check: for six elements, differences between mean shifts were 0.32 V off, where 0.25 was allowed and predicting no change gives 0.44. That supports a large change's direction, and not its size. The other quantities are unchecked. No measured shift was compared for Cs. No measured shift was compared for Hg.", "limits": "There is no silicon channel, gate metal or fixed charge, and the layer was put at the interface by hand. The potentials have no explicit long-range electrostatics. PET-MAD's energies favour large dipoles more than r²SCAN's do, so it probably exaggerates differences between layers. The slab's free faces can set its gap. The melt's height is fixed by an assumed volume for each oxide, which the added thickness mostly repeats.", "note": "This is one small glass. Its step scatters from glass to glass by 0.6 to 1.2 V, depending on the layer, so only the mean of many is a prediction. A state's shares are as the DFT code divides it among the atoms, and another division would give other shares.", "zero_of_the_shifts": "The blank only adds HfO₂ to HfO₂, which should shift nothing, yet its vacuum step lies 0.26 ± 0.05 V from that of the stack with no layer, for an unknown cause. So the zero of these shifts is unsure by about that much, and those from the blank were mostly more negative than the measured ones.", "threshold_shift_of_all_cells_V": {"mean": -1.656, "standard_error": 0.107, "cells": 99, "mean_from_the_stack_with_no_layer": -1.392}, "r2SCAN": {"vacuum_step_hafnia_less_silica_eV": -0.014, "slab_gap_eV": 2.765, "highest_filled_state_shares": {"O": 0.94, "Si": 0.0, "Hf": 0.05, "Cs": 0.0, "Hg": 0.01}, "lowest_empty_state_shares": {"O": 0.53, "Si": 0.03, "Hf": 0.03, "Cs": 0.04, "Hg": 0.36}, "threshold_shift_V": -0.533, "largest_force_left_eV_per_angstrom": 0.054, "dopants": {"Cs": {"effective_coordination_number": 5.38, "oxygen_bond_angstrom": 3.092, "share_of_its_oxygens_on_Si": 0.62, "share_of_its_oxygens_on_Hf": 0.5}, "Hg": {"effective_coordination_number": 2.22, "oxygen_bond_angstrom": 2.017, "share_of_its_oxygens_on_Si": 0.56, "share_of_its_oxygens_on_Hf": 0.56}}, "Si_O_Si_bridges": 43, "oxygens_on_one_Si": 10, "O_O_bonds": 0}, "structure_from_the_learned_potentials": {"cell_angstrom": [10.5, 10.5, 30.0], "elements": "O O Si Si O O O O O Si O O O Si Si Si O O Si O Si O O Si O Si O Si O O O O O O O Si Si O Si O Si Si Si O O O Si Si O Si O O O O Si O O Si O O O O O O Si O O O O O Si O Hf O O O O Hf Hf Hf O O O O O Hf O Hf O Hf O O O O Hf Hf O O Hf O O O Hf Hf Hf O O O O Hf O O Hf O O Hf Hf O O O O O O O O Hf O Hf O O O O Hf O O O Hf Hf O Hf O O Hf O Cs O O Hg Hg O O Hg O Cs Cs O Cs Hg", "tags": "01011100010100111110101100111011011000000010000101000001101110110101001122121222111121212111222212121112122211222112112212211112111212212221121211111111111111", "positions_angstrom": [[4.548, 9.423, 6.338], [9.804, 3.497, 9.44], [1.286, 8.733, 8.947], [0.581, 2.541, 9.787], [4.275, 1.089, 13.133], [3.471, 0.662, 10.526], [8.358, 1.677, 8.508], [8.595, 7.397, 7.802], [8.01, 4.345, 7.614], [4.952, 5.899, 10.193], [7.079, 8.586, 5.849], [0.324, 1.482, 11.004], [4.397, 6.359, 8.725], [4.321, 5.8, 7.229], [5.694, 8.462, 12.076], [3.489, 0.187, 12.082], [8.928, 9.33, 9.549], [10.062, 4.068, 13.656], [5.241, 8.227, 17.917], [0.946, 1.65, 8.49], [9.375, 7.749, 9.168], [2.76, 8.645, 8.26], [5.925, 1.371, 9.756], [1.166, 3.838, 13.913], [8.089, 6.135, 5.622], [7.242, 4.876, 6.269], [7.096, 9.218, 11.621], [4.359, 1.831, 9.828], [4.287, 9.271, 12.025], [6.336, 0.711, 5.366], [5.47, 7.183, 11.135], [3.492, 5.51, 10.982], [6.229, 2.314, 7.406], [5.957, 8.229, 13.655], [2.146, 3.916, 12.59], [0.662, 1.818, 6.88], [0.393, 9.435, 6.272], [3.767, 2.085, 8.34], [6.037, 2.273, 5.808], [2.039, 2.406, 6.304], [8.977, 3.139, 8.077], [6.831, 1.205, 8.406], [0.645, 10.466, 11.471], [0.237, 0.528, 5.974], [6.647, 10.227, 7.785], [4.456, 2.57, 5.667], [3.451, 2.866, 6.923], [8.596, 8.957, 11.101], [1.895, 8.942, 5.831], [2.882, 4.029, 11.141], [9.952, 2.892, 6.795], [6.951, 3.549, 5.297], [3.434, 4.455, 7.205], [9.718, 8.455, 5.679], [8.378, 7.651, 6.214], [4.126, 3.022, 10.916], [1.743, 3.608, 10.085], [3.227, 8.516, 6.686], [9.77, 9.707, 12.007], [3.934, 8.787, 18.738], [1.897, 10.458, 12.531], [3.613, 6.975, 6.358], [1.256, 2.374, 14.552], [6.032, 4.798, 10.104], [6.135, 9.835, 6.288], [8.896, 7.328, 10.743], [0.512, 7.299, 9.124], [5.232, 6.706, 18.428], [0.296, 9.447, 7.886], [5.799, 5.492, 6.662], [5.547, 7.379, 14.981], [1.274, 9.497, 10.338], [1.525, 0.05, 23.174], [5.36, 8.804, 22.694], [9.344, 6.977, 20.367], [0.157, 0.054, 24.646], [8.168, 3.406, 17.094], [9.362, 1.8, 24.274], [1.524, 7.05, 23.172], [9.362, 8.798, 24.276], [2.536, 3.742, 17.194], [9.063, 1.528, 19.004], [9.232, 3.665, 20.395], [3.064, 0.272, 17.329], [5.405, 7.053, 24.653], [7.978, 10.399, 19.471], [8.217, 0.05, 24.702], [5.477, 5.552, 20.39], [2.637, 1.8, 22.89], [2.616, 6.938, 19.345], [1.252, 3.469, 21.027], [4.117, 6.705, 14.829], [0.158, 7.053, 24.647], [8.217, 3.551, 24.701], [4.109, 8.799, 24.278], [6.774, 7.05, 23.179], [2.647, 6.678, 17.341], [0.11, 5.306, 22.689], [2.567, 0.059, 19.265], [7.885, 1.8, 22.89], [9.272, 9.123, 18.812], [1.287, 0.119, 21.008], [7.786, 3.166, 19.106], [1.525, 3.55, 23.173], [5.232, 8.754, 20.626], [8.216, 7.049, 24.703], [5.405, 0.052, 24.651], [7.886, 5.301, 22.89], [6.848, 6.403, 15.155], [2.312, 3.557, 19.141], [7.888, 8.8, 22.89], [5.406, 3.552, 24.653], [4.109, 5.3, 24.279], [1.086, 5.353, 19.058], [9.258, 10.464, 21.004], [4.11, 1.799, 24.28], [10.386, 5.379, 20.641], [6.552, 7.149, 21.067], [0.11, 8.804, 22.69], [5.359, 5.305, 22.695], [4.029, 7.17, 20.805], [0.157, 3.552, 24.645], [2.964, 3.551, 24.701], [6.37, 9.104, 18.751], [1.473, 8.742, 19.183], [5.256, 1.65, 20.606], [6.863, 4.941, 18.936], [6.774, 0.049, 23.179], [6.522, 1.567, 19.022], [6.566, 10.469, 21.066], [1.312, 6.999, 21.069], [2.965, 0.05, 24.701], [3.158, 5.296, 16.085], [0.11, 1.805, 22.688], [2.638, 8.8, 22.886], [3.719, 2.137, 19.52], [9.361, 5.3, 24.275], [6.773, 3.551, 23.179], [5.358, 1.806, 22.695], [10.454, 1.717, 20.55], [1.235, 1.715, 18.981], [2.964, 7.05, 24.7], [10.395, 8.71, 20.496], [2.637, 5.3, 22.888], [7.716, 4.822, 12.142], [5.487, 8.399, 16.316], [4.042, 10.433, 20.702], [2.134, 1.413, 16.06], [6.762, 5.502, 16.964], [1.639, 5.101, 14.816], [3.66, 4.946, 19.727], [9.194, 3.649, 15.44], [4.809, 4.134, 15.522], [5.824, 0.843, 16.328], [1.919, 7.292, 12.772], [6.298, 3.508, 20.927], [10.129, 7.235, 16.917], [4.403, 2.814, 14.13]]}, "structure_after_r2SCAN": {"cell_angstrom": [10.5, 10.5, 30.0], "elements": "O O Si Si O O O O O Si O O O Si Si Si O O Si O Si O O Si O Si O Si O O O O O O O Si Si O Si O Si Si Si O O O Si Si O Si O O O O Si O O Si O O O O O O Si O O O O O Si O Hf O O O O Hf Hf Hf O O O O O Hf O Hf O Hf O O O O Hf Hf O O Hf O O O Hf Hf Hf O O O O Hf O O Hf O O Hf Hf O O O O O O O O Hf O Hf O O O O Hf O O O Hf Hf O Hf O O Hf O Cs O O Hg Hg O O Hg O Cs Cs O Cs Hg", "tags": "01011100010100111110101100111011011000000010000101000001101110110101001122121222111121212111222212121112122211222112112212211112111212212221121211111111111111", "positions_angstrom": [[4.548, 9.423, 6.338], [9.813, 3.469, 9.446], [1.286, 8.733, 8.947], [0.592, 2.512, 9.813], [4.442, 0.917, 13.024], [3.56, 0.5, 10.477], [8.358, 1.677, 8.508], [8.595, 7.397, 7.802], [8.01, 4.345, 7.614], [4.992, 5.812, 10.162], [7.079, 8.586, 5.849], [0.356, 1.432, 11.022], [4.397, 6.359, 8.725], [4.321, 5.8, 7.229], [5.784, 8.29, 12.09], [3.586, 0.021, 12.038], [8.945, 9.313, 9.578], [10.328, 3.765, 13.719], [5.757, 7.737, 17.892], [0.946, 1.65, 8.49], [9.38, 7.737, 9.176], [2.76, 8.645, 8.26], [5.945, 1.334, 9.752], [1.425, 3.544, 14.014], [8.089, 6.135, 5.622], [7.242, 4.876, 6.269], [7.14, 9.154, 11.671], [4.37, 1.746, 9.814], [4.358, 9.083, 12.06], [6.336, 0.711, 5.366], [5.584, 7.073, 11.071], [3.557, 5.419, 10.984], [6.229, 2.314, 7.406], [6.113, 7.9, 13.619], [2.324, 3.772, 12.657], [0.662, 1.818, 6.88], [0.393, 9.435, 6.272], [3.767, 2.085, 8.34], [6.037, 2.273, 5.808], [2.039, 2.406, 6.304], [8.977, 3.139, 8.077], [6.831, 1.205, 8.406], [0.701, 10.415, 11.499], [0.237, 0.528, 5.974], [6.647, 10.227, 7.785], [4.456, 2.57, 5.667], [3.451, 2.866, 6.923], [8.637, 8.914, 11.133], [1.895, 8.942, 5.831], [2.943, 3.942, 11.179], [9.952, 2.892, 6.795], [6.951, 3.549, 5.297], [3.434, 4.455, 7.205], [9.718, 8.455, 5.679], [8.378, 7.651, 6.214], [4.142, 2.905, 10.913], [1.744, 3.575, 10.157], [3.227, 8.516, 6.686], [9.819, 9.661, 12.033], [4.468, 8.282, 18.73], [1.991, 10.364, 12.51], [3.613, 6.975, 6.358], [1.597, 2.061, 14.593], [6.041, 4.682, 10.028], [6.135, 9.835, 6.288], [8.909, 7.292, 10.737], [0.512, 7.299, 9.124], [5.79, 6.217, 18.404], [0.296, 9.447, 7.886], [5.799, 5.492, 6.662], [5.872, 6.948, 14.934], [1.292, 9.483, 10.33], [2.125, -0.522, 23.159], [5.96, 8.233, 22.68], [9.932, 6.411, 20.364], [0.756, -0.518, 24.632], [8.48, 2.694, 17.057], [9.962, 1.228, 24.26], [2.124, 6.479, 23.158], [9.962, 8.227, 24.262], [3.06, 3.19, 17.162], [9.605, 0.996, 19.0], [9.8, 3.123, 20.36], [3.41, -0.26, 17.254], [6.005, 6.482, 24.638], [8.55, 9.857, 19.454], [8.817, -0.522, 24.688], [6.069, 4.997, 20.35], [3.237, 1.228, 22.876], [3.179, 6.38, 19.368], [1.84, 2.914, 21.005], [4.461, 6.222, 14.78], [0.757, 6.481, 24.633], [8.816, 2.979, 24.686], [4.709, 8.227, 24.263], [7.373, 6.479, 23.164], [3.19, 6.196, 17.348], [0.71, 4.734, 22.675], [3.112, -0.491, 19.258], [8.485, 1.229, 22.876], [9.834, 8.571, 18.806], [1.869, -0.431, 20.976], [8.298, 2.613, 19.117], [2.124, 2.979, 23.159], [5.822, 8.185, 20.618], [8.816, 6.478, 24.689], [6.005, -0.52, 24.637], [8.486, 4.73, 22.875], [7.195, 6.0, 15.043], [2.885, 3.0, 19.131], [8.487, 8.228, 22.876], [6.005, 2.98, 24.638], [4.709, 4.728, 24.264], [1.669, 4.791, 19.047], [9.833, 9.913, 20.99], [4.71, 1.227, 24.265], [10.966, 4.81, 20.638], [7.138, 6.588, 21.029], [0.71, 8.233, 22.676], [5.959, 4.733, 22.681], [4.615, 6.604, 20.794], [0.756, 2.98, 24.631], [3.564, 2.979, 24.686], [6.915, 8.6, 18.687], [2.023, 8.175, 19.183], [5.809, 1.059, 20.602], [7.413, 4.408, 18.823], [7.374, -0.522, 23.165], [7.061, 0.992, 19.022], [7.145, 9.894, 21.05], [1.899, 6.429, 21.06], [3.565, -0.522, 24.687], [3.582, 4.807, 16.106], [0.71, 1.233, 22.674], [3.238, 8.229, 22.872], [4.283, 1.55, 19.487], [9.961, 4.728, 24.261], [7.373, 2.979, 23.164], [5.958, 1.234, 22.68], [11.011, 1.176, 20.54], [1.778, 1.179, 18.971], [3.564, 6.478, 24.686], [10.957, 8.152, 20.494], [3.237, 4.729, 22.874], [7.898, 4.644, 12.061], [5.863, 7.937, 16.279], [4.615, 9.862, 20.693], [2.458, 0.979, 16.07], [7.228, 5.033, 16.863], [1.925, 4.743, 14.984], [4.258, 4.386, 19.675], [9.446, 3.174, 15.438], [5.305, 3.73, 15.563], [6.184, 0.473, 16.381], [2.172, 7.124, 13.093], [6.884, 2.954, 20.865], [10.67, 6.673, 16.989], [4.741, 2.511, 14.147]]}, "run_times": ["melt and quench of 2 cells with the learned potential PET-MAD, 64 runs (158 atoms): 2,548 to 8,130 s each on 4 vCPUs (AMD EPYC, Intel Xeon).", "r²SCAN relaxation, 119 runs (158 atoms): 164 to 1,508 s each on 16 vCPUs (AMD EPYC, Intel Xeon).", "HSE06 single point, 3 runs (158 atoms): 474 to 675 s each on 16 vCPUs (AMD EPYC)."]}